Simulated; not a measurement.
{"formula": "As2Te3", "space_group": "R-3m", "property": "spin–orbit splittings at the band edges", "method": {"name": "r²SCAN with spin–orbit coupling", "program": "dft", "known_error": "In our tests on 11 semiconductors with no atom heavier than tellurium, r²SCAN's split-off energies were typically 5% under the measured ones (in Carrier and Wei, arXiv:cond-mat/0403409), while its gaps are usually too narrow, and its spin splittings have had only one test against measurement (Sakano et al., arXiv:1205.3005)."}, "notes": ["The bands, and so the gap, were made self-consistent with spin–orbit coupling, with no atom moved.", "The crystal has an inversion, which with time reversal keeps every level twofold, so no band's spins are split.", "Coordinates of k are in the reciprocal axes of the conventional cell.", "The remaining notes are on the crystal's structure and ground state.", "A real form can lie above another if it is made at high pressure or temperature. DFT can also misrank two forms, as r²SCAN puts rutile above anatase, and hcp Co above bcc.", "The ground state's two gaps alone don't show whether spin–orbit coupling has inverted the bands."], "caution": "Some of these results are doubtful; see the notes after them.", "values": {"r²SCAN_gap_without_the_coupling_eV": 0.31, "r²SCAN_gap_with_the_coupling_eV": 0.22, "valence_top_at": "near k = (0, 0.12, 1.24)", "conduction_bottom_at": "near k = (0, 0.1, 1.17)", "valence_spin_splitting_meV": 0, "valence_spin_splitting_coefficient_α_eV_Å": 0, "conduction_spin_splitting_meV": 0, "conduction_spin_splitting_coefficient_α_eV_Å": 0}, "measured": ["Measured on As2Te3 (C2/m): band gap 1.0 eV (298 K).", "Measured on As2Te3 (amorphous): optical gap 0.83 eV (298 K, from (αħω)^1/2 extrapolation).", "Measured on As2Te3 (amorphous): optical gap 0.83 eV (300 K, liquid quenched)."], "structure": {"cell": {"a": 4.048, "c": 29.963}, "sites": [["As", "6c", 0, 0, 0.3949], ["Te", "3a", 0, 0, 0], ["Te", "6c", 0, 0, 0.2188]], "relaxed_in": "r²SCAN+rVV10", "starting_structure": "a calculated one from the Materials Project"}, "ground_state": {"method": "r²SCAN+rVV10", "program": "dft", "energy_above_hull_meV_per_atom": 17, "magnetic_order": "none"}, "notes_on_the_results": {"notes": ["In so narrow a gap the coupling may have inverted the bands, which this calculation doesn't check.", "Without the coupling, neither edge is a threefold level that lies clear of the other bands, so no split-off energy is given.", "The remaining notes are on the crystal's structure and ground state.", "The crystal lies 17 meV per atom above another structure of this formula, a measured one (COD 9017478) in space group C2/m, whose strongest bonds, judged by their lengths, form chains.", "In r²SCAN+rVV10, a gap as narrow as this crystal's is often half the real one, or less."]}, "run_times": {"this_property": ["r²SCAN single point, 2 runs (5 atoms): 3 s (100 k-points) and 5 s (338 k-points) on 4 vCPUs (AMD EPYC).", "r²SCAN single point with band energies, 4 runs (5 atoms, 200 k-points): from 4 s (bands at 24 k-points) to 17 s (bands at 65 k-points) on 4 vCPUs, summing to 43 s.", "r²SCAN+SOC single point with band energies (5 atoms, 121 k-points, with a search for the band edges): 80 s on 16 vCPUs (AMD EPYC).", "Together these used 25 vCPU-minutes."]}}